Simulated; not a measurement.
{"property": "XPS core-level shifts at a defect", "host": "α-quartz SiO₂", "formula": "SiO2", "space_group": "P3_221", "defect": "Ga on a site of Si next to an interstitial Cu", "symbol": "Ga_Si–Cu_i(0)", "charge": 0, "series": ["Core-level shifts of Ga in α-quartz SiO₂", "Core-level shifts of Cu in α-quartz SiO₂", "Core-level shifts of the host's atoms around a guest on a site of Si next to an interstitial Cu in α-quartz SiO₂"], "method": "Every value is calculated by DFT, and not measured, in the plane-wave PAW program VASP 6.6.1. The cell has 144 sites, on a lattice from r²SCAN in our DFT code, with one mean-value k-point, a cutoff of 410 eV, a finer grid for the density than usual and the PAW files Cu, Ga_d_GW, O and Si_GW. The start is the lowest state of this charge in an earlier search of many sites, shapes and spins, in r²SCAN and HSE06. Its relaxation is in the meta-GGA r²SCAN, as a closed shell. That state's bonds, charges and core levels are used to choose at most three atoms, within 5.5 Å of the defect. On that structure, r²SCAN, the screened hybrid HSE06 and the GGA PBEsol give each one's binding energy as the difference of two total energies (ΔSCF), without and with a whole core hole. Its electron leaves the cell, the valence electrons relax, and the atoms and the other core electrons are held. The hole has no spin, and there is no spin–orbit coupling. Such an energy holds a constant of the PAW file, so only its shift is given, from a reference in the same supercell. Our own code aligns each cell with the perfect one by its far atoms' core levels, and takes out the potential of a charged defect's images, as Kumagai and Oba's point charges (Phys. Rev. B 89, 195205) in the crystal's calculated static permittivity. Bader charges are from critic2, with the smooth valence density summed in the whole density's basins, so they can differ from all-electron ones. The warm-ups start from neutral atoms' density, which in a charged cell draws a harmless warning from VASP's mixer (BRMIX).", "definitions": "A positive shift is to a higher binding energy. It's that between two peaks of one sample, with one Fermi level, in the limit of few defects. A defect that moves the Fermi level also moves all the peaks together, which isn't counted. A charged defect's own potential is counted, with no screening by free carriers or by a nearby defect of the other sign. The initial-state part is from the Kohn–Sham core level in the ground state, and the screening part is the rest, which is negative where the electrons screen the hole better than at the reference. The final state is the one that an SCF with a closed shell reached, and there are no satellites, widths or intensities. Few atoms lie beside a dilute defect, so a shift doesn't show that its peak could be seen. A small v is a vacancy.", "lab_check": "This method missed its lab check, whose mark was a mean miss of 25%. On 36 shifts of a host's atom with one or two known bonds changed, r²SCAN's mean miss was 0.63 eV, or 56% of the measured shifts' mean size (59% in HSE06 and 52% in PBEsol). Of the 34 that were measured at 0.3 eV or more, it gave 33 the right sign and 1 almost no shift, but it gave the smaller shift of Si–H in silicon the wrong sign. All are lines of O, C, Si, Ge or As, so no metal's line was checked, and none was measured at a lone defect in a bulk crystal. They are of the same bond at a surface, at an interface or in a film, where its strain, screening and charge differ. Our shift was too large in 13 of the 14 where our defect was charged (mostly O–H), and too small in 15 of the 22 where it was neutral. On 6 shifts between two forms of a guest, mostly in heavily doped or implanted samples, r²SCAN's mean miss was 2.55 eV (89%), with every sign right. Most of that miss is from two shifts in SiO₂ between forms of opposite charge, which it made about 2.5 times too large.", "known_error": "In our tests in r²SCAN, a cell about twice as large moved 35 shifts at 16 charged defects by a mean 0.02 eV (1.5% of their mean size) and at most 0.08, and 12 shifts at 6 neutral ones by a mean 0.04 eV (6%) and at most 0.15, at a deep defect in silicon. A cutoff of 600 eV with harder PAW files for the light elements moved 20 shifts by a mean 0.01 eV (0.7%). Like atoms' core levels in the perfect cells differ by up to 0.04 eV, and mostly by under 0.01, so a shift of under 0.1 eV means little. Searching 61 defects again, with three times the random moves, found a lower state at 7 of their 183 stable charges (4%).", "lines": [{"line": "Ga 2p", "atom": "Ga1", "which": "the defect's own Ga", "neighbours_in_r²SCAN": "4 O at 1.77 to 1.87 Å", "Bader_charge_in_r²SCAN_e": 2.0, "against": "the line of Ga_Si(-1) in the same crystal", "shift_eV": {"r²SCAN": 1.42, "HSE06": 1.43, "PBEsol": 1.39}, "agreement_between_methods": "The three methods agree on the sign. They span 0.04 eV, or 3% of their mean size.", "parts_in_r²SCAN_eV": {"initial_state": 1.47, "screening": -0.05}, "alignment_and_images_included_in_r²SCAN_eV": 0.81, "reference_sites_in_r²SCAN": [{"neighbours": "4 O at 1.81 to 1.82 Å", "Bader_charge_e": 2.0}]}, {"line": "Cu 2p", "atom": "Cu2", "which": "the defect's own Cu", "neighbours_in_r²SCAN": "4 O at 1.98 to 2.41 Å", "Bader_charge_in_r²SCAN_e": 0.7, "against": "the line of Cu_i(+1) in the same crystal", "shift_eV": {"r²SCAN": -1.59, "HSE06": -1.6, "PBEsol": -1.56}, "agreement_between_methods": "The three methods agree on the sign. They span 0.04 eV, or 3% of their mean size.", "parts_in_r²SCAN_eV": {"initial_state": -1.64, "screening": 0.05}, "alignment_and_images_included_in_r²SCAN_eV": -0.74, "reference_sites_in_r²SCAN": [{"neighbours": "2 O at 1.91 to 1.92 Å", "Bader_charge_e": 0.72}]}, {"line": "O 1s", "atom": "O6", "which": "the O whose bonds the defect changes most, or one of several such, which is on or near a site of its own, 1.9 Å from the nearest part of the defect", "neighbours_in_r²SCAN": "1 Si at 1.61 Å, 1 Ga at 1.87 Å and 1 Cu at 2.01 Å", "Bader_charge_in_r²SCAN_e": -1.48, "against": "the line of O in the perfect crystal", "shift_eV": {"r²SCAN": -0.74, "HSE06": -0.75, "PBEsol": -0.64}, "agreement_between_methods": "The three methods agree on the sign. They span 0.11 eV, or 15% of their mean size.", "parts_in_r²SCAN_eV": {"initial_state": -0.1, "screening": -0.64}, "alignment_and_images_included_in_r²SCAN_eV": 0.07, "reference_sites_in_r²SCAN": [{"neighbours": "2 Si at 1.61 to 1.62 Å", "Bader_charge_e": -1.63}]}], "structure_in_r²SCAN": {"shape": "One Ga lies 0.35 Å from a 4-fold site of Si, with 4 O at 1.77 to 1.87 Å. One Cu lies between the sites, with 4 O at 1.98 to 2.41 Å. Those two atoms are 2.76 Å apart.", "largest_force_eV_per_Å": 0.03, "triplet_above_the_closed_shell_at_this_structure_and_k_point_eV": 4.05, "nearest_and_most_shifted_atoms": {"columns": "atom, x, y and z (Å from the defect's middle), Bader charge (e), and initial-state shift (eV; Cu 2p, Ga 2p, O 1s and Si 2p) from its own site in the perfect crystal, or for one of the defect's own atoms from its reference", "rows": ["Ga1 0.545 1.259 -0.133 +2.00 +1.47", "Cu2 -0.545 -1.259 0.133 +0.70 -1.64", "O3 -0.138 2.757 -0.791 -1.48 -0.81", "O4 2.184 1.421 0.533 -1.48 -0.84", "O5 0.440 -0.171 -1.327 -1.48 -0.14", "O6 -0.599 0.488 1.126 -1.48 -0.10", "O7 -0.713 -3.187 0.535 -1.60 +1.19", "O8 -2.648 -2.047 -0.745 -1.63 +0.60", "Si9 -2.192 -3.475 -0.129 +3.25 +0.55", "Si10 1.412 -1.299 -1.942 +3.25 -0.19", "Si11 -2.074 0.724 1.730 +3.25 -0.20", "Si12 0.378 -3.625 1.699 +3.26 +0.45", "O13 -2.608 -0.695 2.310 -1.64 +0.01", "O14 0.410 -2.433 2.785 -1.63 +0.27", "Si15 -1.165 3.088 -1.961 +3.25 -0.50", "Si16 2.969 0.713 1.721 +3.25 -0.50"]}, "references": {"Cu_i(+1)": "One Cu lies between the sites, with 2 O at 1.91 to 1.92 Å.", "Ga_Si(-1)": "One Ga lies on a 4-fold site of Si, with 4 O at 1.81 to 1.82 Å."}, "primitive_cell_Å": ["4.9192 0.0000 0.0000", "-2.4596 4.2602 0.0000", "0.0000 0.0000 5.4160"], "supercell_matrix": [[-2, 1, 0], [-2, -3, 0], [2, 1, 2]], "nearest_image_Å": 13}, "run_times": ["r²SCAN relaxation in VASP, with core levels and a triplet's single point, 3 runs (144 to 145 atoms): 830 to 1,554 s each on 16 vCPUs (AMD EPYC, Intel Xeon).", "r²SCAN relaxation of the perfect cell in VASP, with core levels (144 atoms): 308 s on 16 vCPUs (AMD EPYC).", "r²SCAN single point in VASP, and its Bader charges in critic2, 4 runs (144 to 145 atoms): 293 to 444 s each on 16 vCPUs (AMD EPYC, Intel Xeon).", "r²SCAN single points without a core hole and with each, in VASP, from a semilocal warm-up, 4 runs (144 to 145 atoms): 243 to 741 s each on 16 vCPUs (AMD EPYC, Intel Xeon).", "HSE06 single point without a core hole, in VASP, from a semilocal warm-up, 4 runs (144 to 145 atoms): 655 to 909 s each on 16 vCPUs (AMD EPYC, Intel Xeon).", "HSE06 single point with a core hole, in VASP, from a semilocal warm-up, 6 runs (144 to 145 atoms): 623 to 817 s each on 16 vCPUs (AMD EPYC, Intel Xeon).", "PBEsol single points without a core hole and with each, in VASP, from a semilocal warm-up, 4 runs (144 to 145 atoms): 176 to 315 s each on 16 vCPUs (AMD EPYC, Intel Xeon).", "PBEsol single point without a core hole, in VASP, from a semilocal warm-up (144 atoms): 79 s on 16 vCPUs (Intel Xeon)."]}